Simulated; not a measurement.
{"formula": "C38H18O12S2", "space_group": "P-1", "property": "Bader charges", "method": {"name": "r²SCAN+rVV10, with Bader's analysis of the density", "program": "our DFT code", "known_error": "In our tests on over 100 crystals, our DFT code's and VASP's mean charges of an element differed by 0.01 e in the median, and by about 0.3 e at most, in perchlorates, where our DFT code's match a calculation with all the electrons."}, "notes": ["Sites are numbered by element in the order of the structure's list, and are given only where an element's atoms differ by 0.05 e or more.", "A Bader charge is not an oxidation state: in a salt it's usually smaller, and in an alloy it also counts how the atoms share the space.", "Our own script averages the atoms' charges, and gives any maximum of the density on a bond between two like atoms of a non-metal or metalloid to those atoms."], "caution": "The crystal's structure or ground state is in some doubt; see the notes after the results.", "values": {"mean_charges_e": {"C": 0.17, "H": 0.12, "O": -1.28, "S": 3.27}, "charges_of_unlike_sites_e": {"C1": 0.49, "C2": 0.03, "C3": 0.07, "C4": 0.0, "C5": 0.48, "C6": 0.07, "C7": 0.5, "C8": 0.49, "C9": 0.07, "C10": -0.01, "C11": 0.04, "C12": 0.04, "C13": 0.46, "C14": 0.04, "C15": 0.49, "C16": 0.03, "C17": -0.02, "C18": -0.02, "C19": 0.03, "H1": 0.15, "H2": 0.1, "H3": 0.16, "H4": 0.1, "H5": 0.13, "H6": 0.1, "H7": 0.13, "H8": 0.16, "H9": 0.09, "O1": -1.17, "O2": -1.16, "O3": -1.39, "O4": -1.17, "O5": -1.39, "O6": -1.39}, "mean_basin_volumes_Å3": {"C": 9.5, "H": 5.8, "O": 15.8, "S": 5.6}}, "structure": {"cell": {"a": 8.315, "b": 8.831, "c": 10.167, "alpha": 97.93, "beta": 103.3, "gamma": 108.96}, "sites": [["C", "2i", 0.0158, 0.3518, 0.3164], ["C", "2i", 0.053, 0.2185, 0.3513], ["C", "2i", 0.0578, 0.3799, 0.7525], ["C", "2i", 0.0748, 0.5811, 0.2067], ["C", "2i", 0.0977, 0.246, 0.7901], ["C", "2i", 0.1118, 0.4462, 0.2397], ["C", "2i", 0.1206, 0.8038, 0.0886], ["C", "2i", 0.1528, 0.4775, 0.6769], ["C", "2i", 0.1658, 0.6732, 0.1276], ["C", "2i", 0.189, 0.185, 0.3099], ["C", "2i", 0.2008, 0.8879, 0.0016], ["C", "2i", 0.2286, 0.2061, 0.749], ["C", "2i", 0.2434, 0.4054, 0.1949], ["C", "2i", 0.2846, 0.2749, 0.2315], ["C", "2i", 0.2919, 0.6263, 0.0799], ["C", "2i", 0.2866, 0.441, 0.6375], ["C", "2i", 0.3198, 0.3045, 0.673], ["C", "2i", 0.3243, 0.8377, 0.9541], ["C", "2i", 0.3729, 0.7092, 0.9927], ["H", "2i", 0.0188, 0.8534, 0.5878], ["H", "2i", 0.1632, 0.9859, 0.9681], ["H", "2i", 0.2242, 0.0854, 0.3425], ["H", "2i", 0.2603, 0.1013, 0.772], ["H", "2i", 0.3595, 0.5156, 0.5787], ["H", "2i", 0.3896, 0.2425, 0.2043], ["H", "2i", 0.3823, 0.898, 0.8807], ["H", "2i", 0.4203, 0.2715, 0.6379], ["H", "2i", 0.4673, 0.6709, 0.9533], ["O", "2i", 0.0083, 0.1573, 0.8689], ["O", "2i", 0.1132, 0.608, 0.643], ["O", "2i", 0.2345, 0.9263, 0.4792], ["O", "2i", 0.329, 0.4945, 0.1141], ["O", "2i", 0.4105, 0.7516, 0.4824], ["O", "2i", 0.4735, 0.9661, 0.6892], ["S", "2i", 0.4052, 0.9114, 0.5376]], "relaxed_in": "r²SCAN+rVV10", "starting_structure": "a measured one from the Crystallography Open Database"}, "ground_state": {"method": "r²SCAN+rVV10", "program": "our DFT code", "energy_above_hull_meV_per_atom": 256, "magnetic_order": "none"}, "notes_on_the_results": {"notes": ["The remaining notes are on the crystal's structure and ground state.", "In our tests on crystals of molecules, so narrow a gap in r²SCAN+rVV10 was typically 25 to 40% narrower than HSE06's, which may itself be too narrow."]}, "run_times": {"this_property": ["Our DFT code, r²SCAN+rVV10 single point with Bader charges (70 atoms, 72 k-points): 45 s on 16 vCPUs (AMD EPYC)."]}}